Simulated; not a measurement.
{"formula": "Ti3V", "space_group": "Fm-3m", "property": "optical response and colour of a metal", "method": {"name": "r²SCAN", "program": "dft", "known_error": "In our tests on 21 metals, its reflectance near 633 nm missed the measured one by 4 percentage points in the median, but by 19 to 28 in copper, TiN and AuAl₂, and in an earlier test by 38 in VN."}, "notes": ["The spectrum is that of independent particles, without local fields or spin–orbit coupling. The free electrons' damping isn't calculated, but taken as 0.1 eV. The transitions between bands are smeared by 0.1 eV, and their lifetimes, which would smooth peaks and dips, are left out.", "A reflectance is a flat surface's at normal incidence, and the colour is that of its mirror reflection in daylight. They and ε are means over polarisations. The film is free-standing and has that mean ε, and the sunlight is AM1.5G. The sphere is far smaller than the wavelength, and a value for a range is a mean over photon energy. The dip is the lowest clear local minimum from 390 to 750 nm, and its place is only rough.", "These are the figures of the magnetic order that is given, and can change much with that order. The plasma energy and colour can be far off if the moments are false.", "The lowest plasmon is taken as the first energy at which ε₁ rises through zero with an ε₂ under 2, or under 5 if that zero is sharp. The strongest peak of energy loss can lie far higher. Over 8 eV ε₁ often grazes zero, so the plasmon can be many eV wide, and another zero could have counted. Its energy hasn't been tested against measurement.", "The remaining notes are on the crystal's structure and ground state.", "r²SCAN can give a metal moments that are too large, or that the real one lacks, and can choose the wrong order."], "values": {"unscreened_plasma_energy_of_free_electrons_eV": 3.96, "lowest_plasmon_eV": 9.06, "interband_onset_eV": null, "reflectance_percent": {"450 nm": 49, "550 nm": 42, "633 nm": 41, "650 nm": 44}, "permittivity_at_633_nm": {"ε1": 2.5, "ε2": 11}, "dip_in_reflectance": {"wavelength_nm": 610, "reflectance_percent": 39}, "interband_ε2": {"0.5 eV": 32, "0.75 eV": 30, "1 eV": 40, "1.25 eV": 25, "1.5 eV": 23, "2 eV": 11, "3 eV": 18, "5 eV": 6.6}, "colour_CIELAB": {"L*": 71, "a*": 0, "b*": -8, "C*": 8}, "sunlight_absorbed_by_an_opaque_piece_percent": 46, "daylight_through_a_10_nm_film_percent": 31, "absorption_of_a_small_sphere_in_water_um2_per_um3": {"400 to 700 nm": 13, "700 to 1350 nm": 6.0}, "mean_interband_ε2_from_800_to_2500_nm": 31}, "structure": {"cell": {"a": 6.462}, "sites": [["Ti", "4a", 0, 0, 0], ["Ti", "8c", 0.25, 0.25, 0.25], ["V", "4b", 0.5, 0.5, 0.5]], "relaxed_in": "r²SCAN", "starting_structure": "a calculated one from the Open Quantum Materials Database"}, "ground_state": {"method": "r²SCAN", "program": "dft", "energy_above_hull_meV_per_atom": 0, "magnetic_order": "ferrimagnetic"}, "notes_on_the_results": {"notes": ["The mean ε₁ first rises through zero at 0.70 eV, but with an ε₂ of 32 that is too damped to count as a plasmon. The lowest zero that is sharp, or has little loss, is the plasmon at 9.06 eV.", "Up to 8 eV, the mean ε₂ of the transitions between bands has local peaks of 42 at 1.0 eV, 21 at 3.9 eV and 4.4 at 7.3 eV. It is already over 1 at 0.3 eV, the lowest energy that is looked at, so no onset is given. A clear window, in which it stays under 1 just above the plasmon, is looked for only where the plasmon lies under 5 eV.", "Between 0.5 and 5 eV, a small sphere of it in water absorbs with its most prominent peak at 1.89 eV, where its cross-section for each volume is 15 μm² per μm³ and ε is 0.44 + 12i. By 5 eV that cross-section has risen further, to 62. The sphere's plasmon needs ε₁ near −3.5 and a small ε₂.", "The remaining notes are on the crystal's structure and ground state.", "The crystal's relaxation began in space group Pmmn with 8 atoms in the primitive cell, and ended within 0.03 Å of the higher symmetry of space group Fm-3m."]}, "run_times": {"this_property": ["r²SCAN single point with independent-particle optics (4 atoms, 15×15×15 k-mesh, 66 bands, k·p interpolation between the k-points, spin-polarised): 61 s on 16 vCPUs (AMD EPYC)."]}}